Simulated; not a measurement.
{"formula": "Sr2NiGa3Ge4", "space_group": "P-4m2", "property": "Bader charges", "method": {"name": "r²SCAN, with Bader's analysis of the density", "program": "our DFT code", "known_error": "In our tests on over 100 crystals, our DFT code's and VASP's mean charges of an element differed by 0.01 e in the median, and by about 0.3 e at most, in perchlorates, where our DFT code's match a calculation with all the electrons."}, "notes": ["Sites are numbered by element in the order of the structure's list, and are given only where an element's atoms differ by 0.05 e or more.", "A Bader charge is not an oxidation state: in a salt it's usually smaller, and in an alloy it also counts how the atoms share the space.", "Our own script averages the atoms' charges, and gives any maximum of the density on a bond between two like atoms of a non-metal or metalloid to those atoms.", "Electrons between the atoms, as in an electride, count as an atom's unless the density has a maximum there."], "values": {"mean_charges_e": {"Sr": 1.39, "Ni": -0.31, "Ga": -0.01, "Ge": -0.61}, "charges_of_unlike_sites_e": {"Ga1": 0.07, "Ga2": -0.05, "Ge1": -0.53, "Ge2": -0.54, "Ge3": -0.68}, "mean_basin_volumes_Å3": {"Sr": 19.0, "Ni": 17.2, "Ga": 18.7, "Ge": 23.1}}, "structure": {"cell": {"a": 4.468, "c": 10.203}, "sites": [["Sr", "2g", 0, 0.5, 0.2414], ["Ni", "1a", 0, 0, 0], ["Ga", "1b", 0.5, 0.5, 0], ["Ga", "2g", 0, 0.5, 0.6312], ["Ge", "1c", 0.5, 0.5, 0.5], ["Ge", "1d", 0, 0, 0.5], ["Ge", "2g", 0, 0.5, 0.8801]], "relaxed_in": "r²SCAN", "starting_structure": "a calculated one from the Alexandria database"}, "ground_state": {"method": "r²SCAN", "program": "our DFT code", "energy_above_hull_meV_per_atom": 137, "magnetic_order": "none"}, "run_times": {"this_property": ["Our DFT code, r²SCAN single point with Bader charges (10 atoms, 432 k-points): 55 s on 4 vCPUs (Intel Xeon)."]}}